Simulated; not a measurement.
{"formula": "SrTiO3", "space_group": "R-3c", "property": "elastic stiffness", "method": {"name": "r²SCAN, from the stresses under small strains with the atoms relaxed, at 0 K", "program": "dft", "known_error": "In our tests of r²SCAN on semiconductors and insulators without moments, the bulk modulus was typically 6% from the measured one (167 crystals), and the shear modulus 4%, mostly too high (57)."}, "notes": ["The remaining notes are on the crystal's structure and ground state.", "The gap in r²SCAN is typically 20 to 30% too narrow, by our tests."], "caution": "Some of these results are doubtful; see the notes after them.", "values": {"bulk_modulus_GPa": null, "shear_modulus_GPa": null, "young_modulus_GPa": null, "poisson_ratio": null, "elastically_stable": null, "elastic_constants_GPa": null, "density_g_per_cm3": 5.11}, "measured": ["The measured bulk modulus is 177 GPa, by resonant ultrasound spectroscopy, on a single crystal, for the crystal whose published structure has space group Pm-3m (Theuss et al., arXiv:2303.03473, 2023).", "The measured isotropic shear modulus is 112.8 GPa, at room temperature, by pulse-echo ultrasonics, on a polycrystal, for the crystal whose published structure has space group Pm-3m (Carpenter et al., American Mineralogist, 2007).", "The measured isotropic Young's modulus is 285 GPa, at room temperature, for the crystal whose published structure has space group Pm-3m (quoted by Cordero et al., arXiv:2212.11564, 2022).", "Crystals usually soften as they warm, so a modulus that is measured at room temperature tends to lie below the true one at 0 K.", "Measured on SrTiO3 (cubic, Pm-3m): density 5.1 g/cm³ (298 K).", "Measured on SrTiO3 (Pm-3m): density 5.1 g/cm³.", "Measured on SrTiO3 (isometric, Pm-3m): density 5.13 g/cm³ (single crystal)."], "structure": {"cell": {"a": 5.526, "c": 13.518}, "sites": [["Sr", "6a", 0, 0, 0.25], ["Ti", "6b", 0, 0, 0], ["O", "18e", 0.4815, 0, 0.25]], "relaxed_in": "r²SCAN", "starting_structure": "a calculated one from the Open Quantum Materials Database"}, "ground_state": {"method": "r²SCAN", "program": "dft", "energy_above_hull_meV_per_atom": 0, "magnetic_order": "none"}, "notes_on_the_results": {"notes": ["Two cells with opposite strains lie on average 0.07 meV per atom lower than they would if their stress were linear in the strain, so the stresses give no reliable elastic constants. That happens where the structure is a shallow saddle at 0 K, so that a small strain of either sign tips its atoms off their places.", "A linear fit to the stresses all the same gives, in GPa, C₁₁ = 320, C₁₂ = 130, C₁₃ = 104, C₃₃ = 341, C₄₄ = 104, C₁₄ = 20.9 (atoms relaxed under strains of about 1%, x along a and y in the plane of a and b). Hill's mean of those gives a bulk modulus of 184 GPa and a shear modulus of 101 GPa. These numbers may be far off, and don't count as results."]}, "run_times": {"this_property": ["r²SCAN relaxation in a fixed cell for the elastic constants, 4 runs (10 atoms, 196 k-points, 6 steps): 10 to 14 s each on 16 vCPUs (AMD EPYC), summing to 46 s.", "r²SCAN relaxation in a fixed cell for the elastic constants (10 atoms, 196 k-points, 1 step): 6 s on 4 vCPUs (AMD EPYC).", "Together these used 13 vCPU-minutes."]}}